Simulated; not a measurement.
{"formula": "NbFeIrAl", "space_group": "F-43m", "property": "plasma frequency and Fermi velocity", "method": {"name": "r²SCAN", "program": "The DFT code and BoltzTraP2 26.3.1", "known_error": "In our tests on 28 metals, its plasma frequencies missed the measured ones by 13% in the median and were mostly too high, most of all in the magnets Fe and FeSn, at 1.7 and 2.6 times the measured."}, "notes": ["BoltzTraP2 interpolated the bands from 432 irreducible k-points. The sums over the Fermi surface are at 300 K, without spin–orbit coupling. The plasma frequency is Drude's, unscreened. All electrons are taken to have one mean free path λ, which isn't calculated. Correlations that make electrons heavier are left out.", "These are the figures of the magnetic order that is given, and can change much with that order.", "The remaining notes are on the crystal's structure and ground state.", "r²SCAN puts the magnetic metals Cr, Fe and Co too low in energy beside many of their compounds, so one that has been made can seem unstable, most of all where that element is among its competing phases.", "r²SCAN can give a metal moments that are too large, or that the real one lacks, and can choose the wrong order."], "caution": "The crystal's structure or ground state is in some doubt; see the notes after the results.", "values": {"plasma_frequency_eV": 2.57, "rms_fermi_velocity_1e5_m_per_s": 3.52, "resistivity_times_mean_free_path_1e-16_ohm_m2": 27.1}, "structure": {"cell": {"a": 6.127}, "sites": [["Nb", "4a", 0, 0, 0], ["Fe", "4c", 0.25, 0.25, 0.25], ["Ir", "4d", 0.75, 0.75, 0.75], ["Al", "4b", 0.5, 0.5, 0.5]], "relaxed_in": "r²SCAN", "starting_structure": "a calculated one from the Open Quantum Materials Database"}, "ground_state": {"method": "r²SCAN", "program": "dft", "energy_above_hull_meV_per_atom": 18, "magnetic_order": "antiferromagnetic"}, "notes_on_the_results": {"notes": ["On their own k-mesh, these sums have 0.29 states per eV and atom at the Fermi level.", "The remaining notes are on the crystal's structure and ground state.", "In its magnetic order, a distortion strains the crystal by up to 0.8%, which is averaged out in the structure that is given."]}, "run_times": {"this_property": ["r²SCAN single point with band energies, 5 runs (8 atoms, 768 k-points, spin-polarised): from 16 s (bands at 75 k-points) to 52 s (bands at 168 k-points) on 16 vCPUs, summing to 2.8 min.", "BoltzTraP2, band interpolation and Boltzmann transport, 3 runs (8 atoms, 12 bands): from 4 s (75 irreducible k-points) to 5 s (432 irreducible k-points) on 4 vCPUs (Intel Xeon), summing to 13 s.", "Together these used 46 vCPU-minutes."]}}